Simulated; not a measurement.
{"formula": "MgS", "space_group": "R3m", "property": "surface energy and band edges", "of": {"face": "(0 1 -1 2)", "terminations": ["half a plane of Mg, with S at 1.28 Å beneath it as cut", "half a plane of Mg, with S at 0.43 Å, Mg at 0.57 Å, S at 1.00 Å, Mg at 1.14 Å, S at 1.57 Å and Mg at 1.71 Å beneath it as cut"]}, "method": {"name": "r²SCAN on a slab", "program": "dft"}, "notes": ["The cut leaves half of one plane on each side, and a face that ends in a whole plane can have very different values.", "The cut breaks 9.4 Mg–S (2.45 Å) bonds per nm², for the two new faces together.", "The slab's two sides differ, so its energy and stress are their means, and any pair of numbers is in the order of the terminations.", "The slab is bare and stoichiometric. A learned potential (PET-OMat) chose its cut.", "The remaining notes are on the crystal's structure and ground state.", "The gap in r²SCAN is typically 20 to 30% too narrow, by our tests."], "caution": "Some of these results are doubtful; see the notes after them.", "values": {"mean_surface_energy_J_per_m2": null, "ionisation_energy_eV": null, "electron_affinity_eV": null}, "structure": {"cell": {"a": 4.015, "c": 39.012}, "sites": [["Mg", "3a", 0, 0, 0], ["Mg", "3a", 0, 0, 0.1662], ["Mg", "3a", 0, 0, 0.4164], ["Mg", "3a", 0, 0, 0.5831], ["S", "3a", 0, 0, 0.1033], ["S", "3a", 0, 0, 0.3536], ["S", "3a", 0, 0, 0.5201], ["S", "3a", 0, 0, 0.937]], "relaxed_in": "r²SCAN", "starting_structure": "a calculated one from the Alexandria database", "slab": {"atoms": 80, "thickness_A": 17.1, "surface_cell": {"a": 8.03, "b": 13.21, "gamma": 90.0}}}, "ground_state": {"method": "r²SCAN", "program": "dft", "energy_above_hull_meV_per_atom": 27, "magnetic_order": "none"}, "notes_on_the_results": {"notes": ["As cut, the slab has an electric field inside, from a polar cut or from charge that passes between its sides, and it wasn't relaxed. Another termination of this face needn't have one. Such a field tilts a slab's levels, and makes its energy depend on its thickness. So its figures are unreliable, and none is given as a value.", "The remaining notes are on the crystal's structure and ground state.", "The crystal lies 27 meV per atom above another structure of this formula, a measured one (COD 9008672) in space group Fm-3m."], "on_the_method": {"known_error": "None applies, since it gives no value."}}, "run_times": {"this_property": ["The learned potential PET-OMat, first guess at the structure, which DFT may not use (8 atoms): 12 s on 4 vCPUs (AMD EPYC).", "The learned potential PET-OMat, screening and relaxations of candidate slabs, 5 runs (at most 128 atoms): from 55 s (1 face) to 5.1 min (14 faces) on 16 vCPUs, summing to 9.7 min.", "r²SCAN relaxation in a fixed cell, 3 runs (cell with vacuum, 4 steps): from 23 s (32 atoms, 8 k-points) to 46 s (72 atoms, 6 k-points) on 16 vCPUs (Intel Xeon), summing to 1.8 min.", "r²SCAN single point, 21 runs: from 15 s (32 atoms, 10 k-points, cell with vacuum) to 7.2 min (80 atoms, 35 k-points, cell with vacuum) on 16 vCPUs, summing to 38 min.", "r²SCAN single point, 8 runs: from 11 s (8 atoms, 72 k-points) to 38 s (48 atoms, 2 k-points, cell with vacuum) on 4 vCPUs (Intel Xeon), summing to 2.7 min.", "r²SCAN single point with band energies (72 atoms, 6 k-points, bands at 17 k-points, cell with vacuum): 2.5 min on 16 vCPUs (Intel Xeon).", "r²SCAN single point with band energies (8 atoms, 49 k-points, bands at 1 k-point): 6 s on 4 vCPUs (Intel Xeon).", "HSE06 single point with band energies (8 atoms, 49 k-points, bands at 2 k-points): 26 s on 16 vCPUs (Intel Xeon).", "HSE06 single point (48 atoms, 2 k-points, cell with vacuum): 58 s on 16 vCPUs (Intel Xeon).", "Together these used 14 vCPU-hours.", "These runs were for 8 cuts of its faces together."]}}